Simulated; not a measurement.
{"material": "amorphous SiO₂/largely crystalline HfO₂ with an oxide layer of Y, at 3.6×10¹⁴ cations/cm²", "family": "thinner and thicker dipole layers between amorphous silica and largely crystalline hafnia", "design": {"dopant": "Y", "codopant": null, "share": 50, "cations": 4}, "added_cations_1e14_per_cm2": {"Y": 3.63}, "method": "Learned potentials made this structure. NEP89 quenched the two films, and PET-MAD relaxed them, and then, with every mass set to 25 u, melted the middle of the stack at 5000 K, held it at 3200 K for 4.5 ps, cooled it to 1400 K in 9 ps and then to 100 K, and relaxed it. r²SCAN at 500 eV (PAW, Γ point, dipole correction) then relaxed it for up to 12 steps, towards 0.12 eV/Å. Atoms tagged 0 stayed where the potentials put them, and those tagged 2 moved as one body. The undoped stacks' and crystalline oxides' values were calculated beforehand in the DFT code, with the same PAW files. A threshold shift is the vacuum step of a blank, which is the same stack with a layer of HfO₂, less this stack's. The blank's layer has as many cations as this one. What HSE06 adds to the blank is taken from a blank with eight. No cell was tested for whether bonds still join the silica to the hafnia.", "check_against_measurements": "At this dose the method failed its check. With La, Al and Y, mean shifts from the blank were 0.165 V off, where predicting no shift gives 0.166, though the three came out in the measured order. From the stack with no layer, which wasn't the check's zero, they were 0.05 V off. The measured values were interpolated or scaled from other doses, and the other elements and quantities are unchecked at this one. Measured with Y alone, in other stacks: −0.14 V for 0.1 nm of its oxide, and −0.22 V for 0.7 nm (Zheng et al., IEEE Transactions on Electron Devices, 2022).", "limits": "There is no silicon channel, gate metal or fixed charge, and the layer was put at the interface by hand. The potentials have no explicit long-range electrostatics. PET-MAD's energies favour large dipoles more than r²SCAN's do, so it probably exaggerates differences between layers. The slab's free faces can set its gap. The melt's height is fixed by an assumed volume for each oxide, which the added thickness mostly repeats.", "note": "This is one small glass. Its step scatters from glass to glass by 0.6 to 1.2 V, depending on the layer, so only the mean of many is a prediction. A state's shares are as the DFT code divides it among the atoms, and another division would give other shares.", "zero_of_the_shifts": "The blank only adds HfO₂ to HfO₂, which should shift nothing, yet its vacuum step lies 0.21 ± 0.05 V from that of the stack with no layer, for an unknown cause. So the zero of these shifts is unsure by about that much, and those from the blank were mostly more negative than the measured ones. This layer's mean shift is negative from the blank and positive from the stack with no layer, so the calculation doesn't show which way it moves a threshold.", "threshold_shift_of_all_cells_V": {"mean": -0.165, "standard_error": 0.071, "cells": 128, "mean_from_the_stack_with_no_layer": 0.048}, "r2SCAN": {"vacuum_step_hafnia_less_silica_eV": -0.706, "slab_gap_eV": 4.471, "highest_filled_state_shares": {"O": 0.94, "Si": 0.01, "Hf": 0.04, "Y": 0.0}, "lowest_empty_state_shares": {"O": 0.41, "Si": 0.0, "Hf": 0.58, "Y": 0.0}, "threshold_shift_V": -0.649, "largest_force_left_eV_per_angstrom": 0.103, "dopants": {"Y": {"effective_coordination_number": 4.86, "oxygen_bond_angstrom": 2.244, "share_of_its_oxygens_on_Si": 0.69, "share_of_its_oxygens_on_Hf": 0.38}}, "Si_O_Si_bridges": 41, "oxygens_on_one_Si": 14, "O_O_bonds": 0}, "structure_from_the_learned_potentials": {"cell_angstrom": [10.5, 10.5, 28.0], "elements": "O O O O O O Si Si O Si Si O Si Si O O O Si O O O O O Si O Si O O O O O O Si O O Si Si Si O Si O O O O Si O O O Si O O Si Si Si O Si O O O Si O Si O O O Si O O O Si O O O Hf O Hf O O Hf O O O O O Hf Hf O O O O O O Hf O Hf O O O O Hf O O O O O O Hf Hf Hf Hf O O Hf O O O Hf Hf O O O Hf O O O Hf Hf Hf O Hf O O O Hf Hf O O Hf O O O O O Hf O Y Y O Y Y O O O O", "tags": "0100101101011100000011111000011001011101100101010000111000100011111111112112211222121222121121121111222111121211222221222121222221211211121121111111111111", "positions_angstrom": [[6.141, 8.973, 7.462], [3.463, 9.878, 14.451], [9.391, 1.949, 9.222], [10.166, 5.298, 6.416], [0.77, 8.175, 10.341], [6.963, 2.756, 8.574], [8.331, 3.21, 9.316], [1.495, 6.53, 14.623], [1.742, 6.793, 5.644], [4.393, 10.257, 10.698], [8.683, 5.002, 7.022], [9.17, 10.446, 11.22], [8.69, 4.106, 12.173], [0.249, 9.305, 13.899], [5.403, 3.307, 6.616], [3.148, 7.397, 7.82], [1.824, 9.548, 8.145], [3.17, 6.574, 6.416], [3.683, 3.306, 8.594], [4.172, 9.455, 9.211], [5.531, 9.572, 11.702], [7.452, 3.868, 13.19], [8.657, 7.882, 10.499], [3.892, 2.903, 10.187], [3.939, 6.402, 10.578], [0.199, 6.823, 6.166], [8.494, 9.266, 6.738], [4.538, 7.1, 5.687], [6.724, 8.22, 5.166], [4.492, 1.34, 10.371], [2.992, 1.797, 13.529], [7.877, 6.436, 6.8], [0.592, 8.653, 8.732], [5.026, 3.975, 10.709], [10.077, 9.801, 9.215], [9.019, 0.449, 9.679], [9.799, 8.879, 11.073], [5.906, 8.601, 13.064], [7.638, 0.006, 8.976], [7.782, 6.839, 11.399], [4.666, 7.525, 13.243], [3.407, 5.007, 6.667], [8.854, 4.558, 8.595], [8.797, 5.715, 11.947], [5.357, 8.448, 6.105], [7.181, 7.687, 12.627], [4.016, 9.436, 6.447], [1.12, 0.061, 13.317], [8.147, 7.855, 5.956], [7.968, 3.675, 6.336], [6.979, 1.038, 6.629], [7.304, 10.127, 7.449], [4.053, 2.684, 14.484], [5.192, 5.497, 10.126], [8.034, 1.878, 14.835], [4.506, 4.257, 7.583], [0.11, 7.644, 7.568], [5.345, 5.358, 8.496], [6.398, 9.158, 14.526], [3.329, 9.028, 7.895], [9.567, 7.525, 5.188], [6.842, 2.643, 6.964], [8.049, 3.438, 10.842], [5.528, 2.141, 14.078], [3.079, 10.035, 11.75], [6.928, 2.921, 14.368], [3.689, 2.714, 16.047], [2.964, 6.612, 15.352], [6.595, 6.167, 10.563], [2.744, 0.183, 13.309], [9.879, 9.896, 15.102], [1.292, 8.158, 14.383], [10.288, 3.598, 22.832], [1.547, 6.814, 18.693], [10.208, 7.945, 18.996], [10.286, 10.288, 21.306], [5.037, 9.17, 21.019], [6.865, 5.227, 19.142], [5.071, 6.586, 18.617], [5.036, 6.448, 20.82], [5.037, 3.918, 21.01], [6.784, 3.599, 22.829], [3.342, 5.23, 19.25], [8.536, 9.173, 21.014], [4.988, 0.849, 18.666], [6.786, 5.037, 21.3], [10.289, 6.404, 22.772], [10.284, 1.155, 22.783], [6.792, 10.498, 19.257], [1.535, 9.168, 21.015], [10.291, 5.381, 19.036], [1.747, 5.389, 17.294], [1.536, 7.696, 22.403], [3.188, 10.414, 19.135], [3.149, 3.926, 17.651], [8.537, 3.923, 21.017], [1.346, 8.232, 17.13], [3.55, 2.317, 18.732], [8.548, 5.322, 17.109], [6.75, 8.906, 16.538], [5.044, 1.197, 20.822], [8.536, 6.45, 20.817], [3.283, 8.844, 22.834], [8.446, 0.124, 17.104], [3.44, 7.674, 18.449], [1.236, 3.066, 18.009], [6.98, 4.078, 17.447], [1.536, 2.449, 22.408], [8.56, 6.731, 18.637], [5.036, 7.697, 22.406], [10.098, 3.498, 12.535], [6.499, 2.329, 18.303], [10.288, 5.035, 21.3], [3.287, 6.402, 22.775], [1.541, 6.445, 20.817], [10.285, 8.845, 22.83], [3.286, 10.282, 21.305], [10.178, 9.273, 17.427], [6.786, 6.405, 22.774], [6.787, 8.846, 22.832], [8.537, 1.203, 20.822], [1.635, 1.243, 18.679], [1.538, 3.916, 21.013], [5.348, 7.451, 16.401], [3.288, 3.596, 22.83], [3.287, 5.034, 21.3], [8.536, 7.7, 22.402], [5.038, 2.451, 22.404], [3.289, 1.154, 22.775], [8.292, 1.256, 18.733], [1.532, 1.196, 20.825], [6.722, 7.766, 18.55], [0.286, 5.75, 15.298], [6.787, 10.288, 21.307], [9.696, 1.436, 15.794], [10.218, 0.232, 19.151], [8.624, 8.039, 16.923], [8.537, 2.45, 22.409], [5.193, 10.115, 17.092], [8.97, 2.744, 17.441], [6.791, 1.156, 22.782], [0.844, 0.52, 16.95], [5.013, 4.974, 17.268], [10.463, 4.431, 16.898], [10.062, 8.564, 12.635], [4.921, 5.842, 14.882], [1.671, 3.712, 12.824], [1.77, 5.983, 13.077], [3.363, 8.694, 16.319], [2.832, 7.49, 11.91], [0.258, 3.029, 15.436], [6.514, 4.064, 15.473], [2.539, 3.097, 11.004], [3.766, 4.182, 13.926]]}, "structure_after_r2SCAN": {"cell_angstrom": [10.5, 10.5, 28.0], "elements": "O O O O O O Si Si O Si Si O Si Si O O O Si O O O O O Si O Si O O O O O O Si O O Si Si Si O Si O O O O Si O O O Si O O Si Si Si O Si O O O Si O Si O O O Si O O O Si O O O Hf O Hf O O Hf O O O O O Hf Hf O O O O O O Hf O Hf O O O O Hf O O O O O O Hf Hf Hf Hf O O Hf O O O Hf Hf O O O Hf O O O Hf Hf Hf O Hf O O O Hf Hf O O Hf O O O O O Hf O Y Y O Y Y O O O O", "tags": "0100101101011100000011111000011001011101100101010000111000100011111111112112211222121222121121121111222111121211222221222121222221211211121121111111111111", "positions_angstrom": [[6.141, 8.973, 7.462], [3.326, 9.766, 14.255], [9.391, 1.949, 9.222], [10.166, 5.298, 6.416], [0.729, 8.139, 10.312], [6.963, 2.756, 8.574], [8.326, 3.21, 9.309], [1.371, 6.464, 14.451], [1.742, 6.793, 5.644], [4.335, 10.281, 10.669], [8.683, 5.002, 7.022], [9.127, 10.415, 11.207], [8.585, 4.152, 12.122], [0.106, 9.217, 13.767], [5.403, 3.307, 6.616], [3.148, 7.397, 7.82], [1.824, 9.548, 8.145], [3.17, 6.574, 6.416], [3.683, 3.306, 8.594], [4.172, 9.455, 9.211], [5.438, 9.601, 11.687], [7.317, 3.958, 13.111], [8.584, 7.87, 10.362], [3.845, 2.906, 10.189], [3.85, 6.392, 10.494], [0.199, 6.823, 6.166], [8.494, 9.266, 6.738], [4.538, 7.1, 5.687], [6.724, 8.22, 5.166], [4.461, 1.357, 10.35], [2.817, 1.728, 13.45], [7.877, 6.436, 6.8], [0.592, 8.653, 8.732], [4.957, 3.99, 10.729], [10.077, 9.801, 9.215], [9.014, 0.452, 9.683], [9.727, 8.839, 10.988], [5.834, 8.594, 12.999], [7.638, 0.006, 8.976], [7.724, 6.876, 11.336], [4.638, 7.464, 13.124], [3.407, 5.007, 6.667], [8.854, 4.558, 8.595], [8.736, 5.748, 11.878], [5.357, 8.448, 6.105], [7.156, 7.771, 12.538], [4.016, 9.436, 6.447], [0.968, -0.03, 13.17], [8.147, 7.855, 5.956], [7.968, 3.675, 6.336], [6.979, 1.038, 6.629], [7.304, 10.127, 7.449], [3.926, 2.574, 14.382], [5.129, 5.498, 10.117], [7.89, 1.796, 14.532], [4.506, 4.257, 7.583], [0.11, 7.644, 7.568], [5.345, 5.358, 8.496], [6.27, 9.152, 14.46], [3.329, 9.028, 7.895], [9.567, 7.525, 5.188], [6.842, 2.643, 6.964], [7.957, 3.448, 10.808], [5.37, 2.096, 13.789], [2.962, 10.05, 11.617], [6.768, 2.855, 14.146], [3.652, 2.469, 15.963], [2.829, 6.56, 15.19], [6.509, 6.184, 10.571], [2.589, 0.129, 13.174], [9.7, 9.792, 14.94], [1.168, 8.095, 14.248], [10.066, 3.518, 22.591], [1.354, 6.72, 18.466], [10.014, 7.849, 18.793], [10.064, 10.209, 21.066], [4.815, 9.09, 20.778], [6.651, 5.157, 18.91], [4.875, 6.522, 18.387], [4.814, 6.368, 20.579], [4.815, 3.839, 20.769], [6.563, 3.519, 22.588], [3.135, 5.156, 19.008], [8.314, 9.094, 20.773], [4.761, 0.835, 18.433], [6.564, 4.957, 21.059], [10.067, 6.325, 22.531], [10.062, 1.075, 22.543], [6.564, 10.423, 19.003], [1.314, 9.089, 20.774], [10.081, 5.281, 18.799], [1.554, 5.298, 17.06], [1.314, 7.616, 22.163], [2.969, 10.355, 18.874], [2.961, 3.843, 17.441], [8.316, 3.844, 20.777], [1.15, 8.139, 16.925], [3.31, 2.29, 18.602], [8.354, 5.23, 16.874], [6.576, 8.884, 16.457], [4.822, 1.118, 20.582], [8.315, 6.371, 20.576], [3.062, 8.765, 22.593], [8.219, 0.029, 16.878], [3.235, 7.605, 18.267], [1.039, 2.989, 17.762], [6.794, 3.992, 17.245], [1.315, 2.37, 22.168], [8.369, 6.642, 18.414], [4.814, 7.618, 22.166], [9.97, 3.49, 12.46], [6.304, 2.265, 18.112], [10.067, 4.955, 21.06], [3.065, 6.322, 22.535], [1.319, 6.366, 20.577], [10.063, 8.766, 22.59], [3.064, 10.203, 21.065], [9.99, 9.179, 17.225], [6.564, 6.325, 22.534], [6.565, 8.767, 22.592], [8.316, 1.124, 20.582], [1.42, 1.176, 18.463], [1.316, 3.837, 20.773], [5.167, 7.395, 16.268], [3.066, 3.516, 22.59], [3.066, 4.955, 21.06], [8.314, 7.621, 22.161], [4.816, 2.371, 22.164], [3.067, 1.074, 22.534], [8.074, 1.166, 18.503], [1.311, 1.117, 20.585], [6.538, 7.702, 18.382], [0.145, 5.644, 15.046], [6.565, 10.209, 21.067], [9.506, 1.351, 15.575], [9.997, 0.15, 18.918], [8.435, 7.947, 16.736], [8.315, 2.371, 22.168], [4.955, 10.062, 16.9], [8.76, 2.645, 17.192], [6.569, 1.076, 22.542], [0.652, 0.436, 16.735], [4.817, 4.901, 17.043], [10.273, 4.339, 16.662], [9.924, 8.442, 12.534], [4.793, 5.788, 14.751], [1.53, 3.673, 12.767], [1.694, 5.945, 12.906], [3.189, 8.652, 16.175], [2.78, 7.493, 11.837], [0.099, 2.92, 15.217], [6.294, 3.904, 15.312], [2.468, 3.059, 10.966], [3.568, 4.097, 13.939]]}, "run_times": ["melt and quench of 2 cells with the learned potential PET-MAD, 64 runs (154 atoms): 2,004 to 4,438 s each on 4 vCPUs (AMD EPYC, Intel Xeon).", "r²SCAN relaxation, 128 runs (154 atoms): 98 to 738 s each on 16 vCPUs (AMD EPYC, Intel Xeon).", "HSE06 single point, 4 runs (154 atoms): 364 to 607 s each on 16 vCPUs (AMD EPYC)."]}